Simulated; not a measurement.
{"formula": "Lu2MgGe2", "space_group": "P4/mbm", "property": "Seebeck coefficient against doping and temperature", "of": {"carriers": "holes"}, "method": {"name": "Boltzmann equation at a constant relaxation time, on HSE06's bands with spin–orbit coupling, as our own script fitted them to its levels and r²SCAN's", "program": "The DFT code and BoltzTraP2 26.3.1", "known_error": "In our tests on five undoped semimetals at 300 K, it had the wrong sign in two, and missed the measured coefficients by 8 to 79 μV/K, while it gave another, Fe₂VAl, a false gap of about 1 eV. In later tests with the DFT code on ScAs and WSi₂, whose bands overlap by over 1 eV, it had the right signs, and missed their small coefficients by up to 7 μV/K. Our only test on a doped crystal whose bands overlap by over 0.1 eV in r²SCAN was Cu₃SbSe₄, which is really a semiconductor, and there it missed measured coefficients by up to 370 μV/K."}, "notes": ["Each mass is that of one parabolic band with as many holes and the same conductivity or Seebeck coefficient. Those are of the holes alone, and count the undoped crystal's own among them.", "The values without an axis are for grains of all orientations side by side.", "While one sign of carrier conducts, the coefficient depends on how the relaxation time changes with energy, and not on its length. The second set of values has scattering in proportion to the density of states, which in doped crystals missed measurements by more, nearly always falling short, and sometimes had the wrong sign. Among undoped semimetals it had the measured sign in CoSi, NbP, NbAs, TaAs and ScAs, but on r²SCAN's bands not in Fe₂VAl.", "Doping only moves the Fermi level in the static crystal's bands, which is crude at 10²¹ per cm³. Phonon drag and polarons are left out, and whether the crystal can be so doped or so heated isn't calculated."], "caution": "Some of these results are doubtful; see the notes after them.", "values": {"net_doping_per_cm3": [1e+18, 1e+19, 1e+20, 1e+21], "seebeck_coefficient_microvolt_per_K": {"300 K": [3, 3, 3, 2], "600 K": [6, 6, 5, 3], "900 K": [7, 7, 7, 6]}, "seebeck_coefficient_with_scattering_by_density_of_states_microvolt_per_K": {"300 K": [9, 9, 8, 1], "600 K": [11, 11, 10, 3], "900 K": [10, 10, 10, 4]}, "seebeck_coefficient_by_axis_microvolt_per_K": {"a": {"300 K": [6, 6, 6, 5], "600 K": [11, 11, 11, 9], "900 K": [15, 15, 15, 16]}, "c": {"300 K": [1, 1, 1, -2], "600 K": [0, 0, 0, -4], "900 K": [-2, -2, -3, -6]}}, "conductivity_over_relaxation_time_1e18_per_ohm_m_s": {"300 K": [190, 190, 190, 200], "600 K": [190, 190, 190, 200], "900 K": [190, 190, 190, 200]}, "conductivity_over_relaxation_time_by_axis_1e18_per_ohm_m_s": {"a": {"300 K": [150, 150, 150, 160], "600 K": [150, 150, 150, 160], "900 K": [150, 150, 150, 160]}, "c": {"300 K": [280, 280, 280, 270], "600 K": [270, 270, 270, 270], "900 K": [270, 270, 270, 270]}}, "undoped_seebeck_coefficient_microvolt_per_K": {"300 K": 3, "600 K": 6, "900 K": 7}, "undoped_seebeck_coefficient_with_scattering_by_density_of_states_microvolt_per_K": {"300 K": 9, "600 K": 11, "900 K": 10}, "undoped_seebeck_coefficient_by_axis_microvolt_per_K": {"a": {"300 K": 6, "600 K": 11, "900 K": 15}, "c": {"300 K": 1, "600 K": 0, "900 K": -2}}, "undoped_conductivity_over_relaxation_time_1e18_per_ohm_m_s": {"300 K": 190, "600 K": 190, "900 K": 190}, "undoped_conductivity_over_relaxation_time_by_axis_1e18_per_ohm_m_s": {"a": {"300 K": 150, "600 K": 150, "900 K": 150}, "c": {"300 K": 280, "600 K": 270, "900 K": 270}}, "undoped_carriers_of_each_sign_per_cm3": {"300 K": 1.1e+21, "600 K": 1.1e+21, "900 K": 1.2e+21}, "fermi_level_below_the_valence_band_top_eV": {"300 K": [0.58, 0.58, 0.59, 0.69], "600 K": [0.58, 0.58, 0.59, 0.69], "900 K": [0.58, 0.58, 0.59, 0.69]}, "conductivity_mass_in_electron_masses": {"300 K": [0.3, 0.3, 0.31, 0.35], "600 K": [0.31, 0.31, 0.31, 0.36], "900 K": [0.32, 0.32, 0.33, 0.37]}, "seebeck_mass_in_electron_masses": {"300 K": [0.66, 0.66, 0.66, 0.72], "600 K": [0.65, 0.66, 0.66, 0.69], "900 K": [0.65, 0.65, 0.66, 0.69]}, "highest_power_factor_over_relaxation_time_1e10_W_per_m_K2_s": {"300 K": 0.23, "600 K": 0.58, "900 K": 0.91}, "doping_at_that_power_factor_per_cm3": {"300 K": 1e+17, "600 K": 1e+17, "900 K": 1e+17}, "seebeck_coefficient_at_that_power_factor_microvolt_per_K": {"300 K": 3, "600 K": 6, "900 K": 7}, "overlap_of_these_bands_eV": 1.14}, "structure": {"cell": {"a": 7.101, "c": 4.137}, "sites": [["Lu", "4g", 0.1773, 0.6773, 0], ["Mg", "2b", 0, 0, 0.5], ["Ge", "4h", 0.3753, 0.8753, 0.5]], "relaxed_in": "r²SCAN", "starting_structure": "a calculated one from the Materials Project"}, "ground_state": {"method": "r²SCAN", "program": "dft", "energy_above_hull_meV_per_atom": 0, "magnetic_order": "none"}, "notes_on_the_results": {"notes": ["The bands are r²SCAN's, corrected by a fit to HSE06's own levels at 49 k-points. Near the edges the fit misses a point that is left out of it by about 4 meV, on average.", "The bands have an overlap of 1.14 eV, against an overlap of 1.00 eV in r²SCAN with spin–orbit coupling. A narrow gap or an overlap can change much with the method, and these results with it. HSE06 was made self-consistent on a thin k-mesh, which can widen a narrow gap by about 0.05 eV.", "Within 0.3 eV of their top, the valence bands have maxima at a point near k = (0, 0, 0.09) (2 valleys) and at Z (one valley, 0.04 eV lower). Here k is in the reciprocal axes of the conventional cell. Valleys with a barrier of under 15 meV between them count as one.", "BoltzTraP2 interpolated the bands from 651 k-points that symmetry leaves distinct, and misses further points in and around the overlap by about 7 meV.", "If the real crystal has a gap, even HSE06 may leave it too narrow or closed, since the structure was relaxed without one, which can move the bonds that set it.", "The undoped crystal's own electrons and holes change the coefficient by 10 μV/K or more up to 10²¹ per cm³ at 300 K, up to 10²¹ at 600 K and up to 10²¹ at 900 K, and the second set's often at heavier doping and lower temperature too. Those values hang on the overlap, and on giving electrons and holes the same relaxation time.", "The undoped values hang on the overlap, and the coefficient above all on the assumption that electrons and holes have the same relaxation time.", "The highest power factor is sought among the dopings of 10¹⁷ to 10²¹ per cm³ that give the coefficient the carriers' own sign, and leave the Fermi level within 0.5 eV of the overlap. At 300, 600 and 900 K it is still rising at one of those limits. At 300, 600 and 900 K its coefficient is under 100 μV/K in size, so the carriers' own conduction of heat would leave a poor thermoelectric."]}, "run_times": {"this_property": ["r²SCAN+SOC single point with band energies, 14 runs (10 atoms, 224 k-points): from 13 s (bands at 7 k-points) to 43 s (bands at 66 k-points) on 16 vCPUs, summing to 6.5 min.", "Gaussian-process model of a hybrid's correction to the bands, 4 runs: 2 s each on 4 vCPUs (Intel Xeon), summing to 8 s.", "HSE06+SOC single point with band energies, 3 runs (10 atoms, 16 k-points, light settings): from 94 s (bands at 12 k-points) to 2.1 min (bands at 18 k-points) on 16 vCPUs, summing to 5.5 min.", "BoltzTraP2, band interpolation and Boltzmann transport (10 atoms, 10 bands, 651 irreducible k-points): 12 s on 4 vCPUs (Intel Xeon).", "BoltzTraP2, band interpolation and search for valleys (10 atoms, 10 bands, 651 irreducible k-points): 11 s on 4 vCPUs (Intel Xeon).", "Together these used 3.2 vCPU-hours."]}}